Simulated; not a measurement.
{"formula": "InCr2VO6", "space_group": "R3", "property": "orbital make-up of the electronic states", "method": {"name": "r²SCAN+U (U = 1 eV on Cr and 1 eV on V), with Löwdin's projections of the states", "program": "our DFT code", "known_error": "In our tests on eleven compounds of Cr to Ni, VASP's U, which acts on other orbitals than our DFT code's, gave the d states 1 to 9 points more of the valence edge, in one made the lowest empty state another band's, and moved the d states' centre up by up to 0.4 eV and the anion's p down by up to 0.6 in the five where those were compared, while another choice of orbitals often changes a share by 10 to 60% of itself."}, "notes": ["Our DFT code projects the states on free atoms' orbitals, made orthogonal by Löwdin's method, and our own script averages over energy, so counts and shares are approximate.", "A shell's centre is the mean energy of the middle 80% of its filled states, over all its element's atoms, and its marks are the means around their 10% and 90% points. Its count includes its share of the bonds, so a formally empty shell has one too.", "What a shell has below the lowest energy that is counted, as in the 2s bands of N, O and F, is left out, so its count can be short.", "Energies are from the valence-band top, and states are counted down to −12 eV, or −17 for In 5s. A shell may have gaps between its marks, so its centre is a mean and needn't be a level. Weight in a distant band can pull a mark far out, and the centre too.", "The U lowers the filled states of the shell that it acts on and raises the empty ones, so these figures depend on its size.", "The shares of the highest filled and the lowest empty state are means over any states that are degenerate with them. Those within 0.3 eV can differ, since a flatter band nearby can outweigh that state.", "The rest of the states lies in shells that aren't named, such as most elements' outer s, or in no orbital, as between the atoms. Most metals' empty p shells aren't projected on, so their neighbours' counts and shares take in part of that weight.", "These states are calculated without spin–orbit coupling, which would split In 5p.", "The remaining notes are on the crystal's structure and ground state.", "In our tests on oxides, the gap in r²SCAN with a U missed measured ones by 0.5 eV on average, and was about as often too wide as too narrow.", "r²SCAN+U can choose the wrong magnetic order, or give one to a crystal that really has none."], "caution": "The crystal's structure or ground state is in some doubt; see the notes after the results.", "structure": {"cell": {"a": 5.143, "c": 13.78}, "sites": [["In", "3a", 0, 0, 0], ["Cr", "3a", 0, 0, 0.2084], ["Cr", "3a", 0, 0, 0.7143], ["V", "3a", 0, 0, 0.5104], ["O", "9b", 0.0306, 0.3488, 0.7843], ["O", "9b", 0.0584, 0.6983, 0.2796]], "relaxed_in": "r²SCAN+U (U = 1 eV on Cr and 1 eV on V)", "starting_structure": "a calculated one from the Alexandria database"}, "values": {"filled_shells": {"In 5s": {"electrons_per_atom": 0.5, "centre_eV": -6.34, "lower_mark_eV": -7.4, "upper_mark_eV": -2.1}, "In 5p": {"electrons_per_atom": 0.7, "centre_eV": -5.1, "lower_mark_eV": -6.4, "upper_mark_eV": -2.3}, "Cr 3d": {"electrons_per_atom": 4.1, "centre_eV": -2.88, "lower_mark_eV": -5.9, "upper_mark_eV": -1.0}, "V 3d": {"electrons_per_atom": 3.1, "centre_eV": -2.07, "lower_mark_eV": -5.7, "upper_mark_eV": 0.0}, "O 2p": {"electrons_per_atom": 5.0, "centre_eV": -4.13, "lower_mark_eV": -6.3, "upper_mark_eV": -2.1}}, "shares_within_0.3_eV_of_the_valence_band_top_percent": {"V 3d": 71, "O 2p": 19, "Cr 3d": 7, "In 5p": 1, "In 5s": 1, "the rest": 2}, "shares_within_0.3_eV_of_the_conduction_band_bottom_percent": {"V 3d": 75, "O 2p": 11, "Cr 3d": 9, "In 5s": 1, "the rest": 3}, "shares_of_the_highest_filled_state_percent": {"V 3d": 74, "O 2p": 20, "Cr 3d": 3, "the rest": 2}, "shares_of_the_lowest_empty_state_percent": {"V 3d": 81, "O 2p": 8, "In 5s": 4, "Cr 3d": 3, "the rest": 4}}, "ground_state": {"method": "r²SCAN+U", "program": "our DFT code", "energy_above_hull_meV_per_atom": 40, "magnetic_order": "antiferromagnetic"}, "notes_on_the_results": {"notes": ["The remaining notes are on the crystal's structure and ground state.", "The electrons with a U may settle in several states, and this is the lowest that a search found in this cell."]}, "run_times": {"this_property": ["Our DFT code, r²SCAN+U single point with density of states (20 atoms, 6×6×6 k-mesh, 13×13×13 k-mesh for the density of states, spin-polarised): 2.2 min on 16 vCPUs (AMD EPYC)."]}}